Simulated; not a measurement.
{"material": "amorphous SiO₂/largely crystalline HfO₂ with an oxide layer of 75% Sr and 25% Tc", "family": "dipole layers between amorphous silica and largely crystalline hafnia", "design": {"dopant": "Tc", "codopant": "Sr", "share": 75}, "added_cations_1e14_per_cm2": {"Sr": 5.44, "Tc": 1.81}, "method": "Learned potentials made this structure. NEP89 quenched the two films, and PET-MAD relaxed them, and then, with every mass set to 25 u, melted the middle of the stack at 5000 K, held it at 3200 K for 4.5 ps, cooled it to 1400 K in 9 ps and then to 100 K, and relaxed it. r²SCAN at 500 eV (PAW, Γ point, dipole correction) then relaxed it for up to 12 steps, towards 0.12 eV/Å. Atoms tagged 0 stayed where the potentials put them, and those tagged 2 moved as one body. The undoped stacks' and crystalline oxides' values were calculated beforehand in the DFT code, with the same PAW files. A threshold shift is the vacuum step of a blank, which is the same stack with a layer of HfO₂, less this stack's. In trials with Tc alone, no chain of bonds joined the silica to the hafnia in 8 of 11 cells. The shift of such a cell is that of two separate faces with the oxide between them, and not of a bonded gate stack.", "check_against_measurements": "This method missed its check: for six elements, differences between mean shifts were 0.32 V off, where 0.25 was allowed and predicting no change gives 0.44. That supports a large change's direction, and not its size. The other quantities are unchecked. Measured with Sr alone, in other stacks: the most negative of five caps of unknown dose (Kirsch et al., Applied Physics Letters, 2008), whose shifts were 0.25 to 0.6 V in size (Sivasubramani et al., VLSI Symposium 2007). No measured shift was compared for Tc.", "limits": "There is no silicon channel, gate metal or fixed charge, and the layer was put at the interface by hand. The potentials have no explicit long-range electrostatics. PET-MAD's energies favour large dipoles more than r²SCAN's do, so it probably exaggerates differences between layers. The slab's free faces can set its gap. The melt's height is fixed by an assumed volume for each oxide, which the added thickness mostly repeats.", "note": "This is one small glass. Its step scatters from glass to glass by 0.6 to 1.2 V, depending on the layer, so only the mean of many is a prediction. A state's shares are as the DFT code divides it among the atoms, and another division would give other shares.", "zero_of_the_shifts": "The blank only adds HfO₂ to HfO₂, which should shift nothing, yet its vacuum step lies 0.26 ± 0.05 V from that of the stack with no layer, for an unknown cause. So the zero of these shifts is unsure by about that much, and those from the blank were mostly more negative than the measured ones.", "threshold_shift_of_all_cells_V": {"mean": -0.883, "standard_error": 0.09, "cells": 110, "mean_from_the_stack_with_no_layer": -0.602}, "r2SCAN": {"vacuum_step_hafnia_less_silica_eV": -1.126, "slab_gap_eV": 1.305, "highest_filled_state_shares": {"O": 0.96, "Si": 0.0, "Hf": 0.04, "Tc": 0.0, "Sr": 0.0}, "lowest_empty_state_shares": {"O": 0.5, "Si": 0.01, "Hf": 0.0, "Tc": 0.48, "Sr": 0.01}, "threshold_shift_V": 0.1, "largest_force_left_eV_per_angstrom": 0.367, "dopants": {"Sr": {"effective_coordination_number": 5.2, "oxygen_bond_angstrom": 2.51, "share_of_its_oxygens_on_Si": 0.41, "share_of_its_oxygens_on_Hf": 0.67}, "Tc": {"effective_coordination_number": 4.14, "oxygen_bond_angstrom": 1.741, "share_of_its_oxygens_on_Si": 0.11, "share_of_its_oxygens_on_Hf": 0.33}}, "Si_O_Si_bridges": 43, "oxygens_on_one_Si": 10, "O_O_bonds": 0}, "structure_from_the_learned_potentials": {"cell_angstrom": [10.5, 10.5, 30.0], "elements": "O Si O Si O O O O O O Si O Si O O O O Si O Si O O O Si O O Si O O O O Si Si Si O O Si O Si O O O O O O O Si Si Si O Si O Si Si O Si O O O O Si O Si Si O O O O O O Si O O Hf O O O O O O O Hf O O Hf O O Hf Hf Hf Hf O O O O O Hf O O O O O Hf O Hf Hf Hf O Hf O Hf Hf O O O Hf O Hf Hf O O O O Hf O O O O O O Hf O O Hf O O Hf O O Hf Hf O O O O Tc O Sr Sr O O O O O O Sr O O Sr Sr O O Sr O Tc", "tags": "100011000101101101011011100110011111000111001110001001111000010000000100112112122211122211122211212112212121122112112112212212222112221121122211111111111111111111111", "positions_angstrom": [[1.331, 2.946, 10.527], [8.499, 0.38, 6.587], [6.005, 5.307, 8.179], [9.253, 5.872, 7.122], [7.094, 1.78, 12.56], [7.02, 3.97, 10.105], [2.183, 1.842, 8.368], [8.112, 10.235, 8.03], [0.698, 2.908, 6.447], [5.936, 9.215, 9.671], [9.8, 2.844, 7.294], [0.042, 6.326, 10.541], [0.984, 1.757, 9.476], [5.594, 0.103, 7.561], [3.283, 3.742, 12.239], [0.616, 9.492, 12.464], [1.512, 9.627, 8.036], [5.202, 9.507, 11.144], [10.091, 1.973, 8.631], [9.198, 7.1, 10.004], [4.425, 3.792, 9.939], [7.318, 10.379, 5.575], [6.976, 0.995, 9.931], [4.228, 4.652, 11.283], [6.583, 9.866, 12.047], [7.854, 5.862, 6.29], [1.434, 7.113, 6.273], [7.649, 4.335, 17.992], [2.672, 8.35, 10.012], [1.994, 0.681, 6.007], [9.397, 4.352, 7.661], [0.59, 6.252, 12.052], [10.269, 9.914, 11.173], [1.68, 3.379, 12.054], [9.468, 4.813, 16.018], [4.153, 0.157, 11.313], [5.011, 2.874, 6.372], [5.503, 6.865, 6.072], [4.252, 7.87, 6.08], [4.551, 8.105, 11.775], [1.971, 7.206, 12.32], [0.772, 0.372, 10.299], [9.069, 6.907, 8.385], [4.816, 9.271, 5.364], [9.511, 8.672, 10.38], [3.407, 5.929, 10.728], [7.241, 5.016, 11.374], [2.5, 8.381, 8.428], [2.096, 2.129, 6.763], [8.59, 2.023, 6.565], [3.189, 7.427, 11.227], [5.71, 4.23, 5.791], [5.738, 3.947, 9.055], [8.69, 5.416, 17.317], [9.838, 5.781, 18.468], [7.455, 0.619, 11.425], [0.876, 4.73, 12.446], [1.685, 7.072, 7.892], [0.053, 6.23, 6.154], [9.991, 10.393, 6.281], [1.025, 9.971, 6.506], [5.642, 5.186, 11.887], [6.66, 10.376, 8.742], [6.28, 5.552, 6.578], [3.852, 8.416, 7.546], [5.303, 1.534, 5.49], [3.381, 3.003, 6.338], [5.571, 2.79, 7.917], [1.128, 8.597, 5.678], [9.029, 0.41, 11.589], [5.718, 0.02, 5.938], [2.946, 6.941, 5.587], [8.446, 9.67, 17.639], [0.857, 8.24, 14.232], [6.433, 9.261, 22.816], [6.899, 2.318, 15.169], [1.156, 5.224, 21.01], [6.43, 4.014, 22.818], [0.58, 9.24, 17.951], [8.183, 3.688, 24.629], [8.183, 8.94, 24.629], [4.681, 5.129, 23.111], [8.66, 3.318, 20.39], [9.636, 8.517, 15.155], [10.119, 2.037, 20.648], [9.932, 9.263, 22.813], [1.189, 1.246, 24.576], [8.181, 10.377, 23.103], [6.947, 8.271, 17.804], [2.947, 4.342, 20.127], [9.985, 6.376, 20.432], [9.935, 1.288, 22.622], [4.683, 1.246, 24.575], [2.929, 4.016, 22.818], [7.306, 10.186, 14.716], [2.993, 4.13, 18.055], [4.683, 10.376, 23.104], [4.595, 0.279, 21.072], [1.18, 3.686, 24.636], [5.464, 8.69, 16.756], [2.594, 0.884, 18.007], [6.432, 6.539, 22.626], [2.931, 7.792, 24.208], [8.021, 5.652, 21.009], [2.931, 2.539, 24.203], [6.91, 4.28, 19.874], [9.932, 2.542, 24.204], [2.852, 6.262, 19.298], [10.017, 9.526, 19.588], [1.177, 8.939, 24.63], [1.182, 5.127, 23.111], [6.617, 7.52, 20.73], [1.423, 9.917, 15.208], [2.934, 1.292, 22.616], [2.524, 2.746, 16.099], [2.854, 7.711, 20.596], [4.678, 3.686, 24.632], [2.783, 0.792, 20.251], [10.101, 10.043, 16.365], [9.935, 4.011, 22.817], [8.175, 1.249, 24.573], [4.825, 4.68, 20.866], [1.188, 6.499, 24.58], [1.181, 10.379, 23.103], [0.721, 7.954, 20.464], [2.936, 6.542, 22.624], [2.93, 9.267, 22.821], [9.931, 6.538, 22.626], [8.184, 6.498, 24.582], [8.357, 0.158, 21.018], [6.466, 0.612, 20.486], [6.43, 1.289, 22.617], [4.683, 8.936, 24.629], [6.433, 7.79, 24.208], [4.734, 7.819, 21.137], [3.793, 2.45, 19.476], [9.932, 7.794, 24.205], [9.868, 1.044, 18.991], [6.48, 2.277, 19.497], [6.43, 2.541, 24.201], [8.184, 5.128, 23.109], [4.682, 6.496, 24.586], [2.969, 9.382, 19.567], [1.508, 2.67, 20.39], [9.578, 1.336, 15.817], [6.473, 1.026, 14.145], [1.938, 7.204, 15.477], [8.097, 6.73, 14.339], [1.346, 5.501, 16.933], [8.091, 4.656, 12.672], [10.134, 6.856, 13.168], [6.42, 9.309, 19.568], [4.802, 0.754, 14.287], [8.694, 8.003, 20.072], [4.991, 2.054, 17.012], [3.036, 8.949, 17.053], [7.888, 6.73, 16.787], [6.412, 6.524, 19.098], [8.016, 1.901, 17.534], [9.58, 3.124, 14.134], [7.881, 6.446, 10.746], [1.172, 2.306, 13.092], [2.566, 0.461, 13.092], [0.934, 0.108, 20.946], [3.414, 2.382, 17.52]]}, "structure_after_r2SCAN": {"cell_angstrom": [10.5, 10.5, 30.0], "elements": "O Si O Si O O O O O O Si O Si O O O O Si O Si O O O Si O O Si O O O O Si Si Si O O Si O Si O O O O O O O Si Si Si O Si O Si Si O Si O O O O Si O Si Si O O O O O O Si O O Hf O O O O O O O Hf O O Hf O O Hf Hf Hf Hf O O O O O Hf O O O O O Hf O Hf Hf Hf O Hf O Hf Hf O O O Hf O Hf Hf O O O O Hf O O O O O O Hf O O Hf O O Hf O O Hf Hf O O O O Tc O Sr Sr O O O O O O Sr O O Sr Sr O O Sr O Tc", "tags": "100011000101101101011011100110011111000111001110001001111000010000000100112112122211122211122211212112212121122112112112212212222112221121122211111111111111111111111", "positions_angstrom": [[1.342, 3.007, 10.514], [8.499, 0.38, 6.587], [6.005, 5.307, 8.179], [9.253, 5.872, 7.122], [6.885, 1.911, 12.448], [7.028, 3.978, 10.083], [2.183, 1.842, 8.368], [8.112, 10.235, 8.03], [0.698, 2.908, 6.447], [5.986, 9.159, 9.628], [9.8, 2.844, 7.294], [0.003, 6.525, 10.587], [0.985, 1.816, 9.472], [5.594, 0.103, 7.561], [3.236, 3.925, 12.217], [0.439, 9.476, 12.316], [1.512, 9.627, 8.036], [5.247, 9.483, 11.088], [10.091, 1.973, 8.631], [9.14, 7.184, 9.986], [4.424, 3.807, 9.94], [7.318, 10.379, 5.575], [6.896, 1.021, 9.906], [4.21, 4.743, 11.227], [6.607, 9.85, 11.996], [7.854, 5.862, 6.29], [1.434, 7.113, 6.273], [6.815, 4.936, 17.774], [2.654, 8.412, 10.011], [1.994, 0.681, 6.007], [9.397, 4.352, 7.661], [0.544, 6.399, 12.105], [10.109, 10.011, 11.061], [1.652, 3.503, 12.045], [8.728, 5.363, 15.902], [4.218, 0.162, 11.17], [5.011, 2.874, 6.372], [5.503, 6.865, 6.072], [4.252, 7.87, 6.08], [4.543, 8.131, 11.762], [1.971, 7.249, 12.303], [0.751, 0.437, 10.314], [9.069, 6.907, 8.385], [4.816, 9.271, 5.364], [9.33, 8.8, 10.268], [3.436, 6.014, 10.608], [7.23, 5.052, 11.322], [2.5, 8.381, 8.428], [2.096, 2.129, 6.763], [8.59, 2.023, 6.565], [3.168, 7.466, 11.212], [5.71, 4.23, 5.791], [5.738, 3.947, 9.055], [7.864, 6.013, 17.125], [8.95, 6.424, 18.308], [7.355, 0.685, 11.422], [0.8, 4.838, 12.394], [1.685, 7.072, 7.892], [0.053, 6.23, 6.154], [9.991, 10.393, 6.281], [1.025, 9.971, 6.506], [5.634, 5.248, 11.833], [6.66, 10.376, 8.742], [6.28, 5.552, 6.578], [3.852, 8.416, 7.546], [5.303, 1.534, 5.49], [3.381, 3.003, 6.338], [5.571, 2.79, 7.917], [1.128, 8.597, 5.678], [8.949, 0.559, 11.543], [5.718, 0.02, 5.938], [2.946, 6.941, 5.587], [7.648, 10.21, 17.43], [0.284, 8.638, 14.218], [5.574, 9.898, 22.596], [6.257, 3.106, 14.974], [0.29, 5.861, 20.792], [5.571, 4.651, 22.597], [-0.261, 9.78, 17.762], [7.324, 4.325, 24.408], [7.323, 9.576, 24.409], [3.821, 5.765, 22.891], [7.766, 3.878, 20.176], [8.955, 8.858, 14.914], [9.262, 2.643, 20.439], [9.072, 9.899, 22.592], [0.33, 1.882, 24.356], [7.322, 11.014, 22.883], [6.112, 8.844, 17.54], [2.109, 4.967, 19.94], [9.119, 7.019, 20.259], [9.075, 1.924, 22.402], [3.824, 1.882, 24.355], [2.07, 4.652, 22.598], [6.472, 10.856, 14.867], [2.282, 4.834, 17.864], [3.824, 11.012, 22.884], [3.758, 0.946, 20.845], [0.32, 4.322, 24.416], [4.645, 9.366, 16.528], [1.573, 1.532, 17.858], [5.573, 7.175, 22.406], [2.072, 8.428, 23.987], [7.155, 6.238, 20.779], [2.072, 3.176, 23.983], [6.052, 4.855, 19.632], [9.073, 3.178, 23.984], [2.008, 6.895, 19.135], [9.17, 10.139, 19.388], [0.318, 9.576, 24.41], [0.322, 5.763, 22.89], [5.765, 8.136, 20.49], [0.653, 10.384, 15.106], [2.075, 1.929, 22.395], [0.968, 3.554, 16.169], [2.0, 8.35, 20.428], [3.818, 4.323, 24.411], [1.932, 1.43, 20.06], [9.285, 10.459, 16.124], [9.076, 4.648, 22.597], [7.315, 1.886, 24.353], [3.979, 5.266, 20.646], [0.329, 7.135, 24.359], [0.321, 11.015, 22.882], [-0.135, 8.594, 20.28], [2.077, 7.178, 22.403], [2.071, 9.903, 22.601], [9.072, 7.174, 22.406], [7.324, 7.134, 24.361], [7.516, 0.801, 20.785], [5.622, 1.225, 20.222], [5.571, 1.925, 22.397], [3.824, 9.572, 24.409], [5.573, 8.426, 23.988], [3.886, 8.466, 20.926], [2.902, 3.045, 19.182], [9.073, 8.431, 23.985], [9.054, 1.66, 18.774], [5.614, 2.854, 19.166], [5.57, 3.177, 23.981], [7.324, 5.764, 22.888], [3.823, 7.132, 24.365], [2.11, 10.024, 19.394], [0.642, 3.321, 20.167], [8.806, 1.762, 15.558], [5.987, 1.723, 14.03], [1.402, 7.744, 15.501], [7.718, 6.845, 14.097], [0.537, 6.179, 16.941], [8.068, 4.697, 12.615], [10.02, 6.929, 13.208], [5.592, 9.914, 19.322], [4.316, 1.591, 13.788], [7.837, 8.634, 19.911], [3.626, 2.747, 16.405], [2.255, 9.609, 16.948], [7.069, 7.291, 16.512], [5.571, 7.145, 18.854], [7.342, 2.528, 17.302], [9.671, 3.501, 14.208], [7.834, 6.505, 10.717], [1.19, 2.411, 13.08], [2.402, 0.441, 12.649], [0.064, 0.753, 20.734], [2.232, 3.077, 17.288]]}, "run_times": ["melt and quench of 2 cells with the learned potential PET-MAD, 64 runs (165 atoms): 2,570 to 5,866 s each on 4 vCPUs (AMD EPYC, Intel Xeon).", "r²SCAN relaxation, 127 runs (165 atoms): 171 to 1,228 s each on 16 vCPUs (AMD EPYC, Intel Xeon).", "HSE06 single point, 4 runs (165 atoms): 699 to 2,235 s each on 16 vCPUs (AMD EPYC, Intel Xeon)."]}